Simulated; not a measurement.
{"formula": "Ag4BiF8", "space_group": "R-3m", "property": "magnetic ordering temperature, exchange couplings and magnons", "method": {"name": "r²SCAN linear response, with a classical Monte Carlo", "program": "The DFT code and UppASD 6.0.2"}, "notes": ["These values belong to the calculated collinear order, which may well not be the real one, and another order would have others.", "The spins are turned slightly, with all the electrons free to relax, and the energy is mapped on E = −Σ J e·e over pairs of unit vectors, so a positive J favours parallel spins.", "The Curie–Weiss temperature is much rougher than an ordering temperature, and can have the wrong sign where couplings compete.", "A coupling's neighbours are the number of such pairs that an atom of its first site has, on average.", "An element's sites are numbered as they come in the structure.", "The values leave out spin–orbit coupling.", "The remaining notes are on the crystal's structure and ground state.", "Without a U, r²SCAN can turn an insulating oxide or halide with moments into a metal.", "r²SCAN can give a metal moments that are too large, or that the real one lacks, and can choose the wrong order."], "caution": "Some of these results are doubtful; see the notes after them.", "structure": {"cell": {"a": 6.82, "c": 17.739}, "sites": [["Ag", "3a", 0, 0, 0], ["Ag", "9e", 0.5, 0, 0], ["Bi", "3b", 0, 0, 0.5], ["F", "6c", 0, 0, 0.2802], ["F", "18h", 0.152, 0.848, 0.5803]], "relaxed_in": "r²SCAN", "starting_structure": "a calculated one from the Alexandria database"}, "values": {"curie_temperature_K": 51, "mean_field_temperature_K": 210, "curie_weiss_temperature_K": 96, "model_keeps_the_order": true, "magnon_bandwidth_meV": 1720, "mean_spins_with_what_they_induce_μB": {"Ag2": 0.27, "F1": 0.09}, "chief_couplings": [{"pair": "Ag2–F1", "distance_Å": 2.18, "neighbours": 2, "J_meV": 22.1}, {"pair": "Ag2–Ag2", "distance_Å": 3.41, "neighbours": 4, "J_meV": -1.3}, {"pair": "Ag2–Ag2", "distance_Å": 5.91, "neighbours": 4, "J_meV": -0.6}, {"pair": "Ag2–Ag2", "distance_Å": 6.82, "neighbours": 4, "J_meV": 0.9}, {"pair": "Ag2–Ag2", "distance_Å": 6.82, "neighbours": 2, "J_meV": 0.1}, {"pair": "F1–F1", "distance_Å": 4.37, "neighbours": 3, "J_meV": 1.4}]}, "ground_state": {"method": "r²SCAN", "program": "dft", "energy_above_hull_meV_per_atom": 138, "magnetic_order": "ferromagnetic", "kind_of_order_is_decided_in_this_method": false}, "notes_on_the_results": {"notes": ["No d or f shell in it has a moment of over 0.25 μB, so the model takes the atoms with the largest moments for its spins. Such moments needn't act as rigid spins, so its temperatures may be far off.", "An oxide or a halide without a gap is often a false metal, whose couplings can be far from the real crystal's.", "In this calculation it is a metal. Divalent silver is like divalent copper, for which KCuF₃ came out over four times too warm, and it has hardly been tested here.", "All of one atom's couplings add up to: Ag2 +39.8, F1 +70.6 meV. The model fades them out between 12 and 24 Å, and each sum is of the faded ones, though the chief couplings are given whole.", "In the model this order is stable against every small turn, so no spiral, canting or other order lies lower.", "In one direction its order has next to no stiffness, since its layers or chains are hardly coupled or since couplings cancel, and a lone layer or chain of such spins never quite orders. So the Monte Carlo's figure is only an estimate: the temperature at which the order spreads across the finite sample that was simulated, or across one of its layers. Whether and where the real crystal orders would depend on its anisotropy and on quantum fluctuations, which are left out.", "The magnons are from linear spin-wave theory without anisotropy, and the stiffness D of ħω = Dq² is 100 meV Å², the geometric mean of three principal values that run from 3.4 to 540. That is an exchange stiffness A of 0.17 pJ/m. But the long waves depend too much on distant couplings for that to be given as a value. The higher magnons would be broadened by the electrons' spin flips. The model holds these small moments at a fixed size, so its magnons may be far off.", "The response is on a k-mesh of 432 points, with a smearing of 0.1 eV.", "Moments this small change their size as they turn, which the model leaves out, so the temperatures may be wrong by a factor of two or more.", "A metal's distant couplings converge slowly. In our test on 142 metals of up to 16 atoms, by the force theorem, a k-mesh 1.5 times as fine, with the couplings faded out by 36 Å, changed the mean-field temperature by a median 1%. It changed those stiffnesses and magnon speeds that we would give as values by a median 3%, and one in ten by over 14%, and it reversed the order's stability against small turns in 9 of the metals.", "The remaining notes are on the crystal's structure and ground state.", "The magnetic order is undecided, since the lowest states are too close to rank with confidence.", "The ground state's Fermi level lies about 0.1 eV below a gap of about 1.9 eV, with 1 hole between them for every 13 atoms."]}, "run_times": {"this_property": ["r²SCAN single point (13 atoms, 4×4×4 k-mesh, spin-polarised, light settings): 13 s on 4 vCPUs (AMD EPYC).", "r²SCAN single point with exchange couplings (13 atoms, 432 k-points, spin-polarised): 7.8 min on 16 vCPUs (Intel Xeon).", "UppASD, classical Heisenberg Monte Carlo temperature scan with the model's ground state and spin waves (5 spins and 3,016 couplings per cell, supercells of some thousands of spins): 11 min on 2 vCPUs (AMD EPYC).", "UppASD, classical Heisenberg Monte Carlo temperature scan with the model's ground state and spin waves, repeated with runs 16 times as long (5 spins and 3,016 couplings per cell, supercells of some thousands of spins): 22 min on 16 vCPUs (AMD EPYC).", "Together these used 8.3 vCPU-hours."]}}